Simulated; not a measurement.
{"formula": "Sr9Sn3O2", "space_group": "P-3m1", "property": "surface energy and band edges", "of": {"face": "(0 0 0 1)", "termination": "Sr3Sn, with O at 1.50 Å, Sr3Sn at 2.97 Å and O at 4.45 Å beneath it as cut"}, "method": {"name": "r²SCAN on a slab, with HSE06 for the band edges that are marked so", "program": "dft", "known_error": "In our tests on ten faces, ionisation energies were on average 0.4 eV off in HSE06 and 0.8 in r²SCAN, and up to 1.1 and 1.7 too low (MgO), and seven faces' affinities 0.3 and 0.4 eV off on average, and up to 0.9 and 1.2; the surface energy is untested."}, "notes": ["The band edges given are the crystal's own.", "The surface stress is rough: in our test on one face of a metal, it went from 0.8 to 1.9 N/m with the mesh and the thickness.", "The cut breaks 12.7 Sr–Sn (3.72 Å) bonds per nm², for the two new faces together.", "The slab is bare and stoichiometric. A learned potential (PET-OMat) chose its cut and starting positions, from which r²SCAN relaxed it, with its middle held. A reconstruction may have been missed.", "The values leave out spin–orbit coupling."], "caution": "Some of these results are doubtful; see the notes after them.", "values": {"surface_energy_J_per_m2": 0.74, "ionisation_energy_eV": 3.31, "electron_affinity_eV": 3.15, "ionisation_energy_hse06_eV": 3.45, "electron_affinity_hse06_eV": 3.11, "work_function_eV": 3.14, "gap_at_face_eV": 0.0, "tensile_surface_stress_averaged_over_directions_N_per_m": 0.6, "outer_atoms_move_out_from_slab_middle_A": {"Sr": 0.03, "Sn": -0.18}}, "structure": {"cell": {"a": 7.385, "c": 9.053}, "sites": [["Sr", "3e", 0.5, 0, 0], ["Sr", "6i", 0.1709, 0.8291, 0.327], ["Sn", "1a", 0, 0, 0], ["Sn", "2d", "1/3", "2/3", 0.6682], ["O", "2d", "1/3", "2/3", 0.1629]], "relaxed_in": "r²SCAN", "starting_structure": "a calculated one from the Alexandria database", "slab": {"atoms": 42, "thickness_A": 27.2, "surface_cell": {"a": 7.39, "b": 7.39, "gamma": 120.0}}}, "ground_state": {"method": "r²SCAN", "program": "dft", "energy_above_hull_meV_per_atom": 49, "magnetic_order": "none"}, "notes_on_the_results": {"notes": ["The face has states of its own at the Fermi level. Moments or a larger reconstruction could open a gap and lower the energy.", "HSE06 was run on a mesh that is coarse for a slab with no gap, so its band edges are less sure.", "The remaining notes are on the crystal's structure and ground state.", "In r²SCAN, a gap as narrow as this crystal's is often half the real one, or less."]}, "run_times": {"this_property": ["The learned potential PET-OMat, first guess at the structure, which DFT may not use (14 atoms): 7 s on 4 vCPUs (Intel Xeon).", "The learned potential PET-OMat, screening and relaxations of candidate slabs, 4 runs (at most 128 atoms): from 36 s (1 face) to 5.9 min (12 faces) on 16 vCPUs, summing to 8.9 min.", "r²SCAN relaxation in a fixed cell, 6 runs (cell with vacuum): from 16 s (28 atoms, 25 k-points, 4 steps) to 2.6 min (42 atoms, 20 k-points, 5 steps) on 16 vCPUs (Intel Xeon), summing to 7.5 min.", "r²SCAN single point, 8 runs: from 9 s (14 atoms, 8×8×8 k-mesh) to 3.3 min (42 atoms, 48 k-points, cell with vacuum) on 16 vCPUs, summing to 8.6 min.", "r²SCAN single point (28 atoms, 9 k-points, cell with vacuum): 66 s on 4 vCPUs (Intel Xeon).", "r²SCAN single point (14 atoms, 80 k-points): 33 s on 4 vCPUs (Intel Xeon 6975P-C).", "r²SCAN single point, 2 runs: 40 s (14 atoms, 528 k-points) and 59 s (28 atoms, 48 k-points, cell with vacuum) on 16 vCPUs (AMD EPYC).", "r²SCAN single point with band energies (70 atoms, 8 k-points, bands at 14 k-points, cell with vacuum): 6.8 min on 16 vCPUs (Intel Xeon).", "r²SCAN single point with band energies, 2 runs (14 atoms, bands at 1 k-point): 11 s (36 k-points) and 16 s (4×4×4 k-mesh) on 4 vCPUs (Intel Xeon).", "HSE06 single point with band energies, 4 runs (14 atoms, 36 k-points): from 24 s to 59 s (both of those: bands at 3 k-points) on 16 vCPUs, summing to 2.5 min.", "HSE06 single point, 3 runs (cell with vacuum): from 75 s (28 atoms, 9 k-points) to 7.2 min (42 atoms, 6 k-points) on 16 vCPUs (Intel Xeon), summing to 11 min.", "r²SCAN relaxation in a fixed cell (28 atoms, 9 k-points, cell with vacuum, 7 steps): 5 s on one H100 GPU.", "r²SCAN relaxation in a fixed cell (28 atoms, 20 k-points, cell with vacuum, 4 steps): 62 s on 16 vCPUs (AMD EPYC).", "Together these used 13 vCPU-hours and 5 s of an H100.", "These runs were for 3 cuts of its faces together."]}}